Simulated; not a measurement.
{"material": "amorphous SiO₂/largely crystalline HfO₂ with an oxide layer of 75% Al and 25% Po", "family": "dipole layers between amorphous silica and largely crystalline hafnia", "design": {"dopant": "Po", "codopant": "Al", "share": 75}, "added_cations_1e14_per_cm2": {"Al": 5.44, "Po": 1.81}, "method": "Learned potentials made this structure. NEP89 quenched the two films, and PET-MAD relaxed them, and then, with every mass set to 25 u, melted the middle of the stack at 5000 K, held it at 3200 K for 4.5 ps, cooled it to 1400 K in 9 ps and then to 100 K, and relaxed it. r²SCAN at 500 eV (PAW, Γ point, dipole correction) then relaxed it for up to 12 steps, towards 0.12 eV/Å. Atoms tagged 0 stayed where the potentials put them, and those tagged 2 moved as one body. The undoped stacks' and crystalline oxides' values were calculated beforehand in the DFT code, with the same PAW files. A threshold shift is the vacuum step of a blank, which is the same stack with a layer of HfO₂, less this stack's.", "check_against_measurements": "This method missed its check: for six elements, differences between mean shifts were 0.32 V off, where 0.25 was allowed and predicting no change gives 0.44. That supports a large change's direction, and not its size. The other quantities are unchecked. Measured with Al alone, in other stacks: +40 mV for each 10¹⁴/cm² (Suarez-Segovia et al., IEEE Electron Device Letters), and +0.12 V for 0.56 nm of its oxide (Zheng et al., IEEE Transactions on Electron Devices, 2022). No measured shift was compared for Po.", "limits": "There is no silicon channel, gate metal or fixed charge, and the layer was put at the interface by hand. The potentials have no explicit long-range electrostatics. PET-MAD's energies favour large dipoles more than r²SCAN's do, so it probably exaggerates differences between layers. The slab's free faces can set its gap. The melt's height is fixed by an assumed volume for each oxide, which the added thickness mostly repeats.", "note": "This is one small glass. Its step scatters from glass to glass by 0.6 to 1.2 V, depending on the layer, so only the mean of many is a prediction. A state's shares are as the DFT code divides it among the atoms, and another division would give other shares.", "zero_of_the_shifts": "The blank only adds HfO₂ to HfO₂, which should shift nothing, yet its vacuum step lies 0.26 ± 0.05 V from that of the stack with no layer, for an unknown cause. So the zero of these shifts is unsure by about that much, and those from the blank were mostly more negative than the measured ones.", "threshold_shift_of_all_cells_V": {"mean": -0.368, "standard_error": 0.079, "cells": 126, "mean_from_the_stack_with_no_layer": -0.106}, "r2SCAN": {"vacuum_step_hafnia_less_silica_eV": -1.704, "slab_gap_eV": 3.557, "highest_filled_state_shares": {"O": 0.96, "Si": 0.03, "Hf": 0.0, "Al": 0.01, "Po": 0.0}, "lowest_empty_state_shares": {"O": 0.45, "Si": 0.02, "Hf": 0.05, "Al": 0.01, "Po": 0.48}, "threshold_shift_V": 0.322, "largest_force_left_eV_per_angstrom": 0.082, "dopants": {"Al": {"effective_coordination_number": 4.06, "oxygen_bond_angstrom": 1.778, "share_of_its_oxygens_on_Si": 0.45, "share_of_its_oxygens_on_Hf": 0.55}, "Po": {"effective_coordination_number": 3.3, "oxygen_bond_angstrom": 2.042, "share_of_its_oxygens_on_Si": 0.14, "share_of_its_oxygens_on_Hf": 0.71}}, "Si_O_Si_bridges": 42, "oxygens_on_one_Si": 12, "O_O_bonds": 0}, "structure_from_the_learned_potentials": {"cell_angstrom": [10.5, 10.5, 29.0], "elements": "O O O O O O O O Si O Si O O O Si O Si O O Si O Si O O Si Si Si O O O Si O O O Si O Si O O O Si O O O O O O O O Si Si Si Si O Si O O O O Si O O Si O Si O Si O O O Si Si Hf O O Hf Hf O O O O Hf O O O O O Hf O Hf O O O O Hf O O Hf O Hf O Hf O O O O O O Hf O O O O Hf Hf Hf O Hf O O Hf O O O Hf O Hf O O O Hf Hf O O Hf O Hf O O O Hf O Hf O O Al Al Al O Po O Al Al Po O Al O O O O O O O O O", "tags": "001010101101101100101000000111100101010101101000101000101111001110101011212122221212212111121121211212122211222212112122112122122122112111121211111111111111111111111", "positions_angstrom": [[5.346, 7.885, 5.646], [6.791, 5.822, 6.047], [7.385, 9.009, 12.528], [0.037, 2.566, 6.862], [6.755, 3.94, 12.544], [3.437, 4.273, 8.281], [6.438, 6.531, 12.146], [1.665, 0.792, 5.894], [3.632, 8.938, 11.248], [5.099, 1.882, 12.078], [1.586, 2.216, 6.656], [7.333, 5.034, 10.131], [0.102, 8.94, 10.713], [2.336, 8.826, 7.393], [7.492, 0.741, 9.729], [1.814, 3.269, 10.199], [7.77, 0.373, 6.495], [4.191, 5.452, 6.023], [8.825, 5.497, 12.239], [1.474, 7.513, 7.869], [2.257, 2.081, 12.493], [8.383, 5.905, 6.316], [7.542, 0.557, 8.091], [5.347, 9.317, 7.843], [9.937, 8.491, 6.106], [5.214, 8.133, 8.957], [2.143, 9.734, 6.032], [0.282, 3.752, 12.144], [4.873, 8.59, 12.191], [3.859, 8.297, 9.783], [10.008, 10.306, 11.403], [5.153, 6.782, 8.042], [8.458, 3.424, 8.182], [3.381, 6.536, 14.953], [2.932, 2.97, 9.096], [7.488, 2.19, 10.439], [5.375, 6.476, 6.445], [8.399, 9.788, 14.906], [8.534, 5.994, 7.942], [3.192, 9.739, 15.129], [9.028, 3.075, 6.684], [7.64, 1.152, 13.177], [9.916, 4.869, 9.886], [8.937, 9.77, 6.196], [10.211, 10.11, 12.992], [9.098, 7.178, 5.57], [3.725, 9.862, 5.59], [1.899, 6.135, 7.089], [8.623, 10.384, 10.513], [8.52, 4.809, 9.052], [6.344, 8.082, 11.719], [2.922, 4.879, 6.85], [5.168, 9.394, 6.214], [10.449, 7.977, 7.561], [7.335, 10.134, 13.74], [0.84, 8.941, 5.327], [6.416, 8.09, 10.068], [0.25, 1.228, 11.003], [5.96, 0.232, 10.168], [1.128, 2.494, 11.465], [6.382, 10.398, 5.781], [2.355, 1.893, 8.043], [1.1, 7.711, 10.9], [4.234, 2.258, 9.72], [7.836, 5.518, 16.266], [8.192, 1.866, 5.987], [4.689, 1.07, 10.688], [2.261, 3.598, 6.059], [1.542, 7.188, 9.44], [8.988, 4.465, 5.832], [10.164, 5.101, 11.462], [7.287, 5.223, 11.768], [3.92, 2.437, 23.247], [9.321, 0.641, 19.619], [2.631, 4.19, 23.618], [5.329, 7.727, 18.575], [1.254, 4.189, 22.148], [0.132, 9.439, 21.851], [7.912, 5.932, 21.657], [7.906, 9.434, 21.656], [4.074, 9.343, 17.964], [3.916, 9.437, 23.248], [4.752, 1.096, 16.647], [5.385, 5.938, 21.85], [5.07, 7.687, 23.669], [3.982, 0.64, 19.783], [2.658, 9.437, 21.665], [3.555, 2.808, 16.478], [4.509, 5.725, 18.864], [2.85, 8.377, 16.384], [2.051, 1.986, 17.699], [7.876, 7.686, 23.609], [7.02, 2.1, 17.821], [6.82, 7.555, 20.002], [1.253, 7.69, 22.149], [3.914, 7.828, 19.941], [2.625, 0.687, 23.619], [2.707, 9.452, 19.56], [5.876, 10.171, 14.382], [3.922, 5.937, 23.245], [6.788, 0.79, 20.047], [6.505, 4.189, 22.143], [6.687, 6.026, 15.271], [10.317, 7.69, 23.673], [5.072, 4.188, 23.67], [2.628, 7.69, 23.621], [9.555, 2.316, 17.75], [4.433, 2.913, 18.536], [9.165, 9.437, 23.24], [2.662, 5.941, 21.664], [0.134, 2.44, 21.851], [5.381, 9.439, 21.853], [6.63, 4.12, 19.901], [9.167, 2.438, 23.241], [5.482, 0.62, 18.44], [0.274, 0.632, 18.015], [5.068, 0.688, 23.672], [2.762, 2.354, 19.566], [7.875, 0.69, 23.605], [10.315, 0.688, 23.669], [10.423, 7.728, 17.384], [9.247, 7.428, 19.175], [7.878, 4.191, 23.618], [1.433, 7.761, 20.077], [6.498, 0.689, 22.14], [7.908, 2.446, 21.657], [8.247, 9.327, 19.459], [0.137, 5.94, 21.856], [10.319, 4.187, 23.671], [1.43, 0.708, 19.923], [1.251, 0.689, 22.147], [9.166, 5.936, 23.243], [7.069, 5.458, 17.797], [9.129, 6.456, 16.543], [6.501, 7.689, 22.139], [2.145, 3.945, 15.567], [2.602, 6.146, 19.501], [1.778, 6.783, 17.65], [2.311, 8.254, 11.836], [2.66, 2.435, 21.666], [8.177, 5.742, 19.604], [5.382, 2.439, 21.852], [8.232, 2.394, 19.52], [1.948, 4.229, 19.894], [9.259, 4.154, 19.682], [6.922, 2.296, 12.09], [4.991, 5.971, 15.681], [4.498, 0.359, 15.053], [4.73, 7.379, 16.692], [2.088, 5.245, 14.063], [1.561, 9.442, 17.822], [10.162, 9.846, 14.746], [5.55, 4.363, 18.374], [8.43, 1.99, 16.085], [8.371, 4.033, 15.83], [3.769, 2.673, 13.023], [10.375, 0.774, 15.889], [3.495, 0.041, 11.039], [4.849, 4.398, 16.542], [6.638, 9.413, 18.24], [0.603, 8.492, 15.579], [3.656, 4.43, 13.123], [3.977, 2.016, 14.604], [0.662, 6.361, 11.709], [9.478, 9.504, 17.793]]}, "structure_after_r2SCAN": {"cell_angstrom": [10.5, 10.5, 29.0], "elements": "O O O O O O O O Si O Si O O O Si O Si O O Si O Si O O Si Si Si O O O Si O O O Si O Si O O O Si O O O O O O O O Si Si Si Si O Si O O O O Si O O Si O Si O Si O O O Si Si Hf O O Hf Hf O O O O Hf O O O O O Hf O Hf O O O O Hf O O Hf O Hf O Hf O O O O O O Hf O O O O Hf Hf Hf O Hf O O Hf O O O Hf O Hf O O O Hf Hf O O Hf O Hf O O O Hf O Hf O O Al Al Al O Po O Al Al Po O Al O O O O O O O O O", "tags": "001010101101101100101000000111100101010101101000101000101111001110101011212122221212212111121121211212122211222212112122112122122122112111121211111111111111111111111", "positions_angstrom": [[5.346, 7.885, 5.646], [6.791, 5.822, 6.047], [7.365, 9.025, 12.524], [0.037, 2.566, 6.862], [6.72, 3.942, 12.533], [3.437, 4.273, 8.281], [6.433, 6.537, 12.14], [1.665, 0.792, 5.894], [3.626, 8.929, 11.248], [5.096, 1.881, 12.057], [1.586, 2.216, 6.656], [7.33, 5.03, 10.13], [0.122, 8.968, 10.692], [2.336, 8.826, 7.393], [7.487, 0.742, 9.719], [1.806, 3.292, 10.182], [7.77, 0.373, 6.495], [4.191, 5.452, 6.023], [8.805, 5.474, 12.244], [1.474, 7.513, 7.869], [2.26, 2.096, 12.458], [8.383, 5.905, 6.316], [7.542, 0.557, 8.091], [5.347, 9.317, 7.843], [9.937, 8.491, 6.106], [5.214, 8.133, 8.957], [2.143, 9.734, 6.032], [0.284, 3.769, 12.142], [4.861, 8.579, 12.195], [3.859, 8.295, 9.784], [10.006, 10.329, 11.372], [5.153, 6.782, 8.042], [8.458, 3.424, 8.182], [3.347, 6.581, 14.834], [2.932, 2.97, 9.096], [7.491, 2.187, 10.437], [5.375, 6.476, 6.445], [8.381, 9.808, 14.889], [8.534, 5.994, 7.942], [3.152, 9.798, 15.024], [9.028, 3.075, 6.684], [7.635, 1.175, 13.173], [9.912, 4.865, 9.885], [8.937, 9.77, 6.196], [10.184, 10.143, 12.96], [9.098, 7.178, 5.57], [3.725, 9.862, 5.59], [1.899, 6.135, 7.089], [8.617, 10.382, 10.499], [8.52, 4.809, 9.052], [6.334, 8.086, 11.717], [2.922, 4.879, 6.85], [5.168, 9.394, 6.214], [10.449, 7.977, 7.561], [7.318, 10.156, 13.728], [0.84, 8.941, 5.327], [6.413, 8.1, 10.071], [0.234, 1.257, 10.974], [5.957, 0.232, 10.16], [1.122, 2.513, 11.444], [6.382, 10.398, 5.781], [2.355, 1.893, 8.043], [1.093, 7.719, 10.888], [4.226, 2.256, 9.724], [7.794, 5.585, 16.171], [8.192, 1.866, 5.987], [4.682, 1.059, 10.68], [2.261, 3.598, 6.059], [1.541, 7.185, 9.44], [8.988, 4.465, 5.832], [10.144, 5.106, 11.456], [7.267, 5.221, 11.763], [3.846, 2.501, 23.141], [9.257, 0.713, 19.529], [2.557, 4.254, 23.511], [5.262, 7.786, 18.478], [1.18, 4.253, 22.041], [0.058, 9.504, 21.745], [7.838, 5.996, 21.55], [7.832, 9.498, 21.55], [4.019, 9.394, 17.874], [3.842, 9.501, 23.142], [4.654, 1.144, 16.578], [5.311, 6.002, 21.743], [4.997, 7.751, 23.562], [3.92, 0.706, 19.678], [2.584, 9.502, 21.558], [3.502, 2.877, 16.385], [4.44, 5.794, 18.763], [2.801, 8.432, 16.276], [1.991, 2.06, 17.602], [7.802, 7.75, 23.503], [6.989, 2.092, 17.686], [6.752, 7.614, 19.899], [1.18, 7.754, 22.043], [3.85, 7.888, 19.85], [2.552, 0.752, 23.513], [2.648, 9.516, 19.462], [5.861, 10.225, 14.373], [3.848, 6.001, 23.139], [6.724, 0.855, 19.942], [6.431, 4.253, 22.036], [6.654, 6.099, 15.169], [10.243, 7.754, 23.566], [4.998, 4.252, 23.564], [2.554, 7.754, 23.514], [9.513, 2.401, 17.668], [4.374, 2.995, 18.438], [9.091, 9.501, 23.134], [2.588, 6.005, 21.558], [0.06, 2.504, 21.745], [5.307, 9.504, 21.746], [6.557, 4.183, 19.778], [9.093, 2.502, 23.135], [5.421, 0.656, 18.343], [0.229, 0.702, 17.925], [4.994, 0.753, 23.566], [2.707, 2.421, 19.464], [7.801, 0.754, 23.499], [10.241, 0.752, 23.563], [10.386, 7.786, 17.332], [9.183, 7.491, 19.098], [7.804, 4.255, 23.512], [1.356, 7.828, 19.954], [6.424, 0.753, 22.034], [7.835, 2.51, 21.551], [8.185, 9.396, 19.361], [0.063, 6.004, 21.75], [10.245, 4.251, 23.565], [1.368, 0.776, 19.819], [1.178, 0.753, 22.041], [9.092, 6.0, 23.137], [7.006, 5.524, 17.691], [9.095, 6.507, 16.472], [6.427, 7.753, 22.033], [2.096, 3.994, 15.441], [2.543, 6.21, 19.399], [1.754, 6.848, 17.547], [2.31, 8.229, 11.834], [2.586, 2.499, 21.559], [8.105, 5.812, 19.503], [5.308, 2.504, 21.745], [8.169, 2.457, 19.422], [1.889, 4.295, 19.788], [9.18, 4.222, 19.596], [6.903, 2.3, 12.076], [4.956, 6.04, 15.572], [4.454, 0.422, 14.976], [4.686, 7.438, 16.59], [2.08, 5.292, 13.958], [1.508, 9.512, 17.724], [10.138, 9.888, 14.709], [5.476, 4.447, 18.267], [8.405, 2.066, 16.02], [8.305, 4.087, 15.741], [3.769, 2.734, 12.947], [10.342, 0.835, 15.816], [3.491, 0.031, 11.04], [4.8, 4.47, 16.44], [6.584, 9.466, 18.14], [0.572, 8.525, 15.515], [3.623, 4.488, 13.01], [3.978, 2.089, 14.528], [0.617, 6.384, 11.702], [9.432, 9.565, 17.714]]}, "run_times": ["melt and quench of 2 cells with the learned potential PET-MAD, 64 runs (165 atoms): 3,810 to 7,407 s each on 4 vCPUs (AMD EPYC).", "r²SCAN relaxation, 127 runs (165 atoms): 298 to 1,766 s each on 16 vCPUs (AMD EPYC, Intel Xeon).", "HSE06 single point, 4 runs (165 atoms): 636 to 881 s each on 16 vCPUs (AMD EPYC, Intel Xeon)."]}